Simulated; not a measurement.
{"formula": "BaZnSi", "space_group": "P-6m2", "property": "electric field gradients and quadrupole couplings", "method": {"name": "r²SCAN", "program": "dft", "known_error": "In our tests on 74 crystals, 83 quadrupole couplings of various elements lay typically 10% from the measured ones, and within 25% four times in five, though small ones can be far off."}, "notes": ["The gradients are for atoms at rest. Vzz is the tensor's principal value of largest size. A coupling is the size of eQVzz/h, for the isotope's tabulated quadrupole moment Q (Stone, IAEA, INDC(NDS)-0833, 2021)."], "caution": "Some of these results are doubtful; see the notes after them.", "structure": {"cell": {"a": 4.337, "c": 4.923}, "sites": [["Ba", "1a", 0, 0, 0], ["Zn", "1d", "1/3", "2/3", 0.5], ["Si", "1f", "2/3", "1/3", 0.5]], "relaxed_in": "r²SCAN", "starting_structure": "a calculated one from the Alexandria database"}, "values": {"sites": {"Ba": {"Vzz_1e21_V_per_m2": -9.72, "asymmetry": 0.0, "isotope": "137Ba", "quadrupole_coupling_size_MHz": 55.5, "highest_NQR_line_MHz": 27.7}, "Zn": {"Vzz_1e21_V_per_m2": 11.9, "asymmetry": 0.0, "Vzz_axis": "along c", "isotope": "67Zn", "quadrupole_coupling_size_MHz": 35.1, "highest_NQR_line_MHz": 10.5}, "Si": {"Vzz_1e21_V_per_m2": -0.53, "asymmetry": 0.0}}}, "ground_state": {"method": "r²SCAN", "program": "dft", "energy_above_hull_meV_per_atom": 0, "magnetic_order": "none"}, "notes_on_the_results": {"notes": ["At Ba and Si, a coarser mesh of k-points may change the gradient by up to a quarter, or by 0.04 × 10²¹ V/m² where it is small."]}, "run_times": {"this_property": ["r²SCAN single point with electric field gradients (3 atoms, 15,548 k-points): 14 s on 16 vCPUs (AMD EPYC).", "r²SCAN single point with electric field gradients (3 atoms, 6,137 k-points): 21 s on 4 vCPUs (AMD EPYC).", "Together these used 5.1 vCPU-minutes."]}}